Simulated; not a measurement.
{"molecule": "HfCl3(OtBu)", "what": "The cross section and rate for the ionisation of (tert-butoxo)trichlorohafnium by electrons, with its polarisability, in the gas", "formula": "C4H9Cl3HfO", "ligands": {"OtBu": "tert-butoxo"}, "about": "Each species is calculated as one molecule in vacuum, in its lowest form found. Molecules are chosen to fill series, and some have never been made.", "series": ["The ions of MCl3(OtBu), in the gas", "The ions of HfCl3X, in the gas", "The ions of HfClₙ(OtBu), in the gas", "The ions of HfCl₄₋ₙ(OtBu)ₙ, in the gas"], "method": {"structure": "The lowest form found of the neutral, a singlet, from starts that the learned potential OrbMol-v2 proposed. It was relaxed in ωB97X-D3(BJ), in PySCF.", "cross_section": "The binary-encounter-Bethe (BEB) model of Kim and Rudd (Phys. Rev. A 50, 3954), a formula with no fitted constant, on the binding and kinetic energies of Hartree–Fock orbitals from PySCF 2.15.1. Those are in def2-TZVP. The level with the largest share (81%) of the orbital that ωB97X-D3(BJ)'s ion lacks is moved to ωB97M-V's vertical ionisation energy, as is any that lies above that, and the others keep Hartree–Fock's energies, which are often too deep. The rates depend strongly on those levels, so they're rougher than the peak. It's the total over all the ions that a collision gives, but leaves out excitation followed by autoionisation. Orbitals of like energies are listed together. Atoms beyond Ne have that basis uncontracted, and SBKJC core potentials, after Huo and Kim (Chem. Phys. Lett. 319, 576). Ionisation from those cores is left out.", "on_G₀W₀'s_levels": "The same sum, on ωB97X-D3(BJ)'s orbitals in that basis, with their binding energies from PySCF's G₀W₀ (density-fitted, by analytic continuation), and with no level moved. Each estimates a band of the photoelectron spectrum, without spin–orbit coupling, though beyond about 20 eV a real band often breaks up into satellites. Levels that DFT puts deeper than 40 eV only keep DFT's energies, and are marked so. A level's make-up is Löwdin's, in the free atoms' orbitals.", "dipole_and_polarisability": "ωB97M-V without its VV10 term, in PySCF, with all electrons in x2c-TZVPPall and diffuse functions. The polarisability is the electronic part alone, from the dipole in small static fields."}, "checks_against_measurements": ["On 1 measured peak cross section of a transition metal's compound, BEB on Hartree–Fock's levels is off by 0.30 Å² (2.0%), but that is too few to judge. BEB on G₀W₀'s levels is off by 9.7%.", "The rates, and the cross sections away from the peak, aren't checked.", "On 23 measured first photoelectron bands of transition metals' compounds (mostly closed shells), G₀W₀ is off by a mean of 0.25 eV (2.6%) and at most 0.7 eV, which passes the limit of 5% that was set beforehand. Their deeper levels aren't checked.", "On 16 measured polarisabilities (of hydrides, halides, three metallocenes and OsO4), ωB97M-V is off by a mean of 0.31 Å³ (3.6%), which passes the limit of 6% that was set beforehand, as do its trends. It had no case like this one, so this counts as unchecked."], "vertical_ionisation_energy_eV": {"ωB97M-V": 10.83, "PBE0-D3(BJ)": 10.41, "r²SCAN-D4": 10.06, "B2GP-PLYP-D3(BJ)": 10.95}, "Hartree–Fock_orbitals_[binding_eV,kinetic_eV,electrons]": [[12.3, 38.3, 4, "moved to the ionisation energy"], [12.4, 23.5, 2], [13.0, 28.8, 4], [13.3, 22.9, 6], [14.0, 26.7, 4], [14.4, 28.5, 2], [14.4, 34.9, 4], [14.6, 25.1, 2], [15.1, 36.1, 2], [15.7, 30.9, 4], [17.5, 33.3, 4], [18.1, 36.4, 2], [21.4, 45.6, 2], [26.0, 35.0, 4], [29.1, 16.1, 4], [29.2, 36.4, 2], [29.5, 21.2, 2], [36.5, 69.2, 2], [46.9, 43.1, 6], [83.4, 33.2, 2], [306.2, 435.9, 8], [559.9, 794.4, 2]], "BEB_cross_section_Å²": {"12 eV": 0.229, "15 eV": 2.01, "20 eV": 7.54, "30 eV": 15.4, "50 eV": 22.1, "70 eV": 23.7, "100 eV": 23.3, "200 eV": 18.6, "500 eV": 10.9, "1000 eV": 6.62}, "its_peak": {"eV": 76, "Å²": 23.8}, "BEB_rate_coefficient_for_Maxwellian_electrons_m³_per_s": {"kT = 2 eV": {"value": 2.9e-16, "with_the_methods'_highest_and_lowest_ionisation_energies": [2.8e-16, 3.7e-16]}, "kT = 3 eV": {"value": 3.2e-15, "with_the_methods'_highest_and_lowest_ionisation_energies": [3.1e-15, 3.6e-15]}, "kT = 5 eV": {"value": 2.5e-14, "with_the_methods'_highest_and_lowest_ionisation_energies": [2.5e-14, 2.7e-14]}, "kT = 10 eV": {"value": 1.5e-13, "with_the_methods'_highest_and_lowest_ionisation_energies": [1.5e-13, 1.6e-13]}}, "on_G₀W₀'s_levels": {"G₀W₀_levels_[binding_eV,kinetic_eV,electrons,make-up]": [[11.2, 43.0, 4, "39% Cl 3p, 33% O 2p"], [11.6, 23.8, 2, "100% Cl 3p"], [12.0, 27.9, 4, "72% Cl 3p"], [12.4, 23.6, 6, "78% Cl 3p"], [12.9, 27.6, 4, "68% Cl 3p"], [13.3, 34.5, 4, "33% C 2p, 23% H 1s"], [13.5, 25.7, 2, "77% Cl 3p"], [13.7, 29.2, 2, "57% C 2p, 41% H 1s"], [14.1, 36.9, 2, "42% C 2p, 26% H 1s"], [14.6, 30.5, 4, "52% C 2p, 29% H 1s"], [16.0, 31.9, 4, "58% C 2p, 20% H 1s"], [16.6, 36.4, 2, "53% C 2p"], [19.2, 47.6, 2, "28% O 2p, 21% C 2s"], [23.0, 35.8, 4, "47% C 2s, 31% H 1s"], [24.4, 16.1, 4, "91% Cl 3s"], [24.8, 18.8, 2, "74% Cl 3s"], [25.2, 41.0, 2, "43% C 2s"], [30.8, 68.8, 2, "59% O 2s"], [42.5, 43.0, 6, "97% Hf 5p", "DFT's"], [74.7, 33.6, 2, "98% Hf 5s", "DFT's"], [280.3, 435.5, 8, "99% C 1s", "DFT's"], [523.7, 793.8, 2, "100% O 1s", "DFT's"]], "BEB_cross_section_Å²": {"12 eV": 0.167, "15 eV": 3.08, "20 eV": 9.45, "30 eV": 18.2, "50 eV": 25.3, "70 eV": 26.8, "100 eV": 26.0, "200 eV": 20.5, "500 eV": 12.0, "1000 eV": 7.24}, "its_peak": {"eV": 73, "Å²": 26.8}, "BEB_rate_coefficient_for_Maxwellian_electrons_m³_per_s": {"kT = 2 eV": 4e-16, "kT = 3 eV": 4.2e-15, "kT = 5 eV": 3.2e-14, "kT = 10 eV": 1.8e-13}, "agreement": "Its first level, at 11.22 eV, is 4% above ωB97M-V's vertical ionisation energy without its spin–orbit shift. Its peak is 13% above that on Hartree–Fock's levels, and its rate at kT = 3 eV is 32% above theirs."}, "in_ωB97M-V": {"dipole_moment_D": 3.8, "mean_polarisability_Å³": 20.0}, "atoms_in_ωB97X-D3(BJ)_Å": "Hf 0.000 0.000 0.000; Cl 1.044 -1.804 -1.070; Cl -2.211 -0.540 0.554; Cl 1.199 0.622 1.913; C 0.696 2.097 -3.359; C -0.011 2.556 -2.084; C -1.465 2.937 -2.356; C 0.748 3.692 -1.401; O -0.021 1.446 -1.180; H 0.161 1.247 -3.810; H 1.726 1.782 -3.135; H 0.733 2.916 -4.094; H -1.970 3.218 -1.419; H -1.516 3.790 -3.049; H -2.007 2.090 -2.804; H 1.779 3.382 -1.170; H 0.250 3.976 -0.461; H 0.788 4.576 -2.056", "run_times": ["ωB97X-D3(BJ) relaxations of a neutral species, with its vibrations, and its single points in four functionals and with spin–orbit coupling, and its ions at that structure, its Hartree–Fock orbitals and its dipole in small fields, in PySCF (18 atoms): 1,075 s on 16 vCPUs (AMD EPYC).", "ωB97X-D3(BJ) single points of a neutral and its cation, with the neutral's Hartree–Fock orbitals and G0W0 levels, in PySCF (18 atoms): 207 s on 16 vCPUs (AMD EPYC)."]}